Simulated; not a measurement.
{"film": "Ru", "face": "Ru(10-15)", "precursor": "Ru(dmpd)2", "co_reactants": ["N2H4"], "abbreviations": {"dmpd": "2,4-dimethylpentadienyl, C7H11", "Hdmpd": "2,4-dimethyl-1,3-pentadiene, C7H12"}, "about": "A calculated cycle of thermal atomic layer deposition (ALD), in growth on one face of the film itself, so it says nothing of nucleation on another material. Its values are calculated, and use a measurement only where they say so. The precursor and the process may never have been tried, and volatility wasn't calculated. * marks an adsorbed species, (g) a gas and (s) a solid. Formulas show which atoms are joined, and no multiple bonds.", "caveat": "In rev-vdW-DF2's tests of this slab with Cl, CO and an adatom, a finer k-mesh than the energies' moved an energy of adsorption by up to 0.01 eV (0.6%), a wider cell (where the site was the same) by 0.01 eV (0.6%), and more held layers by 0.13 eV (7.0%), where the percentages are of those energies' mean size.", "series": ["Thermal ALD on Ru(10-15) with N2H4, in which the metal's precursor changes", "Thermal ALD on Ru(10-15) from Ru(dmpd)2, in which the co-reactant changes", "Thermal ALD from Ru(dmpd)2 and N2H4, in which the film or its face changes"], "conditions": "Ru(dmpd)2 at 10 Pa for 2 s, then N2H4 at 100 Pa for 10 s, each followed by 5 s in vacuum.", "method": {"slab": "The slab was cut from the crystal at rev-vdW-DF2's lattice (a = 2.711, c = 4.276 Å), and is 7.2 Å thick, with its lowest 50% of atoms held. It has narrow (0001) terraces, between steps of both close-packed sorts.", "dft": "Plane-wave PAW DFT in our DFT code. Each adsorbed fragment and each step was calculated alone on a slab about 11 to 14 Å wide. Learned potentials proposed poses and paths, and rev-vdW-DF2 gave the structures and the adsorbates' harmonic vibrations. r²SCAN+rVV10, optB88-vdW and RPBE are single points on those. optB88-vdW is close kin to rev-vdW-DF2, so their agreement shows little. RPBE has no dispersion, and can leave a molecule unbound on those structures, which acts as a false barrier to its landing, so its kinetics means little for bulky precursors.", "network": "The steps were listed by rule: the loss of each ligand, the scissions of small fragments, chosen transfers of H and of ligands, and the ways to volatile products. A step outside that list may be faster. A metal complex or silane that any of our cycles doses is taken only in the pose in which it lands, even where a step makes it on the face. Some have a form that is lower by 0.2 to about 2 eV, so such a step can be far too slow. A larger ligand breaks down only by the one or two routes that a rough search with the learned potential PET-MAD found easiest, and takes H in one order. That choice matters: for one Ru precursor, adding other cycles' carbon fragments cut the growth 7 to 600 times, and the precursor's own deposition thousands of times.", "rates": "Harmonic transition-state theory, on the adsorbates' own modes less a saddle's lowest, with those under 50 cm⁻¹ raised to that, and ideal gases with their full entropy. There's no tunnelling, and equivalent paths count once. Diffusion and a molecule's landing in its adsorbed state are assumed to have no barrier. An atom joins or leaves a solid, with no barrier, as a bare adatom. On a flat face a lone one usually lies well above the solid, so the last ligand may leave more easily at a real step or island. A metal atom can also do so with one of the face's O, as at a kink, and in a further run with one halogen. Either can give etching, which may or may not be real. Where DFT's layers of a compound film's own elements, or of Al or Zn, gather into islands, atoms also pass straight between those and the solids, which can speed etching as well as growth, though a step's values are a lone adatom's. Other atoms first have to leave theirs.", "simulation": "Our own mean-field rate equations, with 15 sites a nm² and nothing fitted to measurements, ran from the clean face for up to 100 cycles. Residues can go on building up for thousands, so even a growth that isn't marked as still changing may later fall, or stop. By-products never return, one with a metal, Si or B but no C or H leaves no faster than its vapour pressure in that functional allows (where it isn't also a reactant, and the calculated solids and 100 Pa of O2 can make it up; RPBE's is often many powers of ten above the others', and can give false etching), and the face keeps its structure. In a cycle, residues stay on top and block the face, and a solid that their chemical potentials favour is only noted. The precursor was also run by itself, on the steps that all its cycles on this face share, and once more with its metal's carbides, nitrides, oxides and phosphides free to grow and one atomic layer of the film within reach. Any carbon of its own can also become graphite, with no barrier, in a third such run, and in no other. In those three its own O, and its N except on a nitride, are crowded as its other fragments are. No other solid has a surface of its own, so the model can miss the growth of an oxide that ends a real window. The cycles ended sooner only where they repeated exactly, or were very slow to integrate. Any others are marked as still changing if their deposit varied by over 5% plus 0.005 atoms a nm² in the last 30, unless they swing. A swing's mean can depend on the time steps. Bare foreign adatoms that are under 1e-20 a site name no solid, unless the face also holds islands of them, or bare carbon chains.", "crowding": "A fragment's binding weakens as in DFT's layers of it, or of one with the same two or more atoms other than H, and steeply beyond the densest, which a small cell can make too sharp for a large ligand. Any other, and NH3, is raised by the layer's spreading pressure times its van der Waals footprint, and if it's volatile by at most its binding. Any attraction in DFT's layers is left out, unless single atoms gather into islands. A gas with a calculated vapour pressure counts as volatile above 1e-4 Pa, a sharp switch that can itself start or stop the growth. Only this cycle's own layers lend their curves, so another cycle on this face may crowd the same fragment differently. A molecule that may lie on top of the layer takes almost no room, so one that evaporates slowly can pile up past a layer. A metal complex's saddle is raised as its reactants are, and any other by the mean of its two sides. There are no hydrogen bonds between unlike species, so NH3 and H2O are hindered too much. In 5678 of our rev-vdW-DF2 calculations of a fragment or a saddle in a layer of another, made after this rule was chosen, the mean rise was 0.52 eV, and 0.80 eV by this rule, whose mean error was 0.50 eV (77% of the rises' mean size). 40% of those layers were of O, CO, Cl or F, and 75% on pure metals. A full layer can jam, since a step's products need their whole size in it, which can give a false lack of growth. Growth can be very sensitive to those sizes: making one residue 7% smaller cut one cycle's a hundredfold, and giving fragments that differ only in H their own sizes, in place of one, moved some onsets by over 200 K, in several functionals alike. The model also assumes that H crowds only H, that bare metal atoms crowd only each other, that a co-reactant's own O, N, halogen, Si, B, Al or Zn species crowd only each other (but for O beside a halide or oxide precursor), and that all the rest crowd each other. In DFT's layers those groups do crowd each other. The assumption stands in for a real layer's defects and for reactions on top of it, so the groups' amounts can add up to more than a real face holds. One further run has a single group. Where a layer was calculated in two cells, and its lone fragment binds more strongly in the wider one than in the narrower, that gain is left out, as is any smaller repulsion."}, "checks_against_measurements": ["This model missed our pass mark against published processes (70% of each outcome right, and temperatures within 50 K, better than guessing their median and 75% in order). So did an earlier version, whose cases guided its changes. It ran at its own doses, on flat faces, and is fitted to no case, but wasn't built blind to any. Growth counted, self-limited or not, at any temperature that the paper tried, unless one foreign solid stayed favoured. The figures are rev-vdW-DF2's. Its new cases are too few for a pass. Of 6 processes that grew the metal, it grew it in 3, but all of those are just old cases with one more dose. In 6 that grew an oxide or a nitride, it grew no metal, but nothing else either. For 7 precursors, its temperatures of decomposition were a mean 219 K from the published ones (42% of the absolute temperature; +162 K with its sign), or 120 K (23%; +40 K) if their carbon can become graphite, against 85 K for guessing their median. Many of the published ones are only upper bounds, and one is disputed. On the old cases, which are no test of the changes, it grew the metal in 19 of the 24 that did (RPBE in 4, and rev-vdW-DF2 in 2 if every adsorbate crowds every other), and wrongly in 3 of the 11 that didn't. It was off by 78 K (16%; +58 K) in 18 lowest reported temperatures of growth, against 47 K for guessing, and by 267 K (50%; +255 K) in 8 of decomposition, or 126 K (24%; +37 K) with graphite, against 86 K. Temperatures outside 50 to 650 °C count as those ends, and without graphite 9 of the 15 precursors didn't decompose below 650 °C. Most of the processes that grew the metal burn the ligands of Ru, Rh or Ir, and none confirms the model's growth from a chloride, or of a silicide or an aluminide.", "Against the tabulated enthalpies of 26 whole reactions of 12 precursors (halides, carbonyls and RuO₄), for each molecule of precursor, the mean absolute error was 1.57 eV (47% of the mean size) in rev-vdW-DF2, 1.59 (47%) in r²SCAN+rVV10, 1.94 (57%) in optB88-vdW and 1.76 (52%) in RPBE. Every one was too far uphill in every method, so the methods' spread doesn't show this error. VASP repeated three of them in all but RPBE, and was a further 0.05 to 0.36 eV uphill (2% to 13% of the error). In rev-vdW-DF2, 93 differences between them of over 0.3 eV (5.1 on average) were 15% off, and 95% had the right sign. So rev-vdW-DF2 missed our pass mark (0.5 eV and 15%). For 3 that burn two precursors' ligands, the mean absolute error was 5.53 eV (8.9% of the mean size) in rev-vdW-DF2, 4.46 (7.1%) in r²SCAN+rVV10, 5.67 (9.1%) in optB88-vdW and 4.88 (7.8%) in RPBE. So rev-vdW-DF2 missed our pass mark (the same).", "Against 15 barriers of small molecules on Ru, Rh, Ir and NiAl, derived from measurements (three are those of functionals that match molecular beams, one of them RPBE), the mean absolute error was 0.41 eV (46% of the mean size) in rev-vdW-DF2, 0.50 (55%) in r²SCAN+rVV10, 0.35 (39%) in optB88-vdW and 0.16 (18%) in RPBE. On average rev-vdW-DF2 put the 7 from the gas 0.56 eV (77%) too low, the 5 splittings on the surface 0.29 eV (31%) too low and the 3 recombinations 0.28 eV (22%) too high. In rev-vdW-DF2, 29 differences between them of over 0.2 eV (0.87 on average) were 58% off, and 86% had the right sign. So rev-vdW-DF2 missed our pass mark (0.2 eV and 25%, with differences under 50% off and 85% right in sign). RPBE met it. Trends between faces are barely tested. No measured case had a halogen, a precursor or a large ligand, or was on Mo or a silicide.", "Against 9 binding energies of H, O and small molecules on Ru, Rh and Ir, derived from measurements, the mean absolute error was 0.33 eV (29% of the mean size) in rev-vdW-DF2, 0.49 (43%) in r²SCAN+rVV10, 0.33 (29%) in optB88-vdW and 0.29 (25%) in RPBE. In rev-vdW-DF2, all of them were too strong. RPBE's error is mostly that of NH₃ and two alkanes, which it binds too weakly or not at all. In rev-vdW-DF2, 7 differences between them of over 0.2 eV (0.61 on average) were 25% off, and 100% had the right sign. So rev-vdW-DF2 missed our pass mark (0.2 eV and 25%, with differences under 50% off and 85% right in sign). Trends between faces are barely tested. No measured case had a halogen, a precursor or a large ligand, or was on Mo or a compound."], "this_network": {"fragments": 72, "steps": {"with a saddle": 94, "with no saddle on their lowest proposed path": 1, "with an estimated top": 2}, "layers": 12}, "how_steps_are_given": "Each functional's list is the reaction energy and the barrier (electronic, in eV), and log10 of the rate constant per second at 200, 300 and 400 °C. All are for the bare face, and count from reactants that lie apart, so crowding changes them. A rate is the constant times each reactant's coverage, and a landing's is for one site at its dose's pressure. The bonds and the prefactor are rev-vdW-DF2's, and the prefactor goes with the electronic barrier at 300 °C. The lists of fastest steps rank only scissions, chosen transfers and desorption, and not additions or most other reverse steps, which may be faster.", "cycle": {"simulation": "rev-vdW-DF2's at 425 °C", "outcome": "self-limited growth", "its last cycle's balance for each Ru atom, to two figures, without traces but with side reactions, which an endless supply of gas can make huge": "Ru(dmpd)2(g) + 6.2e+07 N2H4(g) → Ru(s) + 0.1 Hdmpd(g) + 0.28 C2H4(g) + 0.24 NHNH(g) + 13 HCN(g) + 1.2e+08 H2(g) + 6.2e+07 N2(g) + 250000 NH3(g)", "route": "One closed route along that cycle's net flows, for one unit of Ru. Others run beside it, so its net reaction needn't be the balance.", "net": {"reaction": "Ru(dmpd)2(g) + 7 N2H4(g) → Ru(s) + 14 HCN(g) + 18 H2(g)", "electronic energy, and free energy at 200, 300 and 400 °C with each gas at 1 bar, in eV": {"rev-vdW-DF2": [17.64, -3.25, -6.6, -10.0], "r²SCAN+rVV10": [20.23, -0.66, -4.01, -7.41], "optB88-vdW": [16.23, -4.66, -8.01, -11.41], "RPBE": [14.49, -6.4, -9.75, -13.15]}, "agreement": "The functionals agree on the sign at 300 °C, where they differ by up to 5.74 eV, or 81% of its mean size.", "by_other_methods": {"about": "Enthalpy at 298 K, partly from measurement. The gases and the solid's free atoms are in each method, in Gaussians, with rev-vdW-DF2's vibrations. The atoms condense by their elements' measured enthalpies of sublimation (CRC Handbook, 2000), and a compound forms from its elements in rev-vdW-DF2. It has no spin–orbit coupling, whose lowering of a heavy atom would put deposition further downhill. No rate or simulation uses it. Against the tabulated enthalpies of 12 reductions of gaseous halides and oxides by H₂, the mean absolute error was 0.46 eV (20% of the mean size) in ωB97M-V, 0.55 (23%) in ωB97M(2) and 0.35 (15%) in CCSD(T). So ωB97M-V missed our pass mark (0.5 eV and 15%). On the 26 reactions by which the slabs' methods were checked, the mean absolute error was 0.72 eV (21% of the mean size) in ωB97M-V, 0.85 (25%) in ωB97M(2) and 0.32 (9.4%) in CCSD(T). On the 3 that burn ligands, the mean absolute error was 1.68 eV (2.7% of the mean size) in ωB97M-V, 1.68 (2.7%) in ωB97M(2) and 0.32 (2.1%) in CCSD(T) (on the 1 that gave a value). No scored case had Rh or Ir.", "enthalpy_at_25_°C_eV": {"CCSD(T)": 10.55, "ωB97M-V": 12.32, "ωB97M(2)": 11.72}}}, "doses": [{"dose": "Ru(dmpd)2", "sum": "Ru(dmpd)2(g) → Ru(s) + 11 H2(g) + 7 C2*", "steps": [{"step": "Ru(dmpd)2(g) → Ru(dmpd)2*", "rev-vdW-DF2": [-4.76, 0.0, 3.7, 3.6, 3.6], "r²SCAN+rVV10": [-5.45, 0.0, 3.7, 3.6, 3.6], "optB88-vdW": [-4.5, 0.0, 3.7, 3.6, 3.6], "RPBE": [-1.31, 0.0, 3.7, 3.6, 3.6]}, {"step": "Ru(dmpd)2* → Ru(CH3C(CH)CHC(CH2)CH3)(dmpd)* + H*", "rev-vdW-DF2": [-1.43, 0.11, 12.8, 12.8, 12.8], "r²SCAN+rVV10": [-1.58, 0.15, 12.4, 12.5, 12.6], "optB88-vdW": [-1.47, 0.13, 12.5, 12.6, 12.7], "RPBE": [-1.51, 0.09, 13.0, 13.0, 13.0], "bonds_at_the_saddle": "C–H 1.39 Å", "log10_prefactor": 13.8}, {"step": "Ru(CH3C(CH)CHC(CH2)CH3)(dmpd)* → Ru(dmpd)* + CH3C(CH)CHC(CH2)CH3*", "rev-vdW-DF2": [-0.47, 1.1, 1.9, 4.0, 5.5], "r²SCAN+rVV10": [-0.51, 1.23, 0.6, 2.9, 4.5], "optB88-vdW": [-0.4, 1.08, 2.2, 4.2, 5.6], "RPBE": [-0.64, 0.8, 5.1, 6.6, 7.7], "bonds_at_the_saddle": "Ru–C 3.05 Å", "log10_prefactor": 13.7}, {"step": "Ru(dmpd)* → Ru* + dmpd*", "rev-vdW-DF2": [-0.26, 0.26, 9.8, 10.3, 10.6], "r²SCAN+rVV10": [-0.3, 0.26, 9.9, 10.3, 10.7], "optB88-vdW": [-0.23, 0.25, 9.9, 10.4, 10.7], "RPBE": [-0.23, 0.39, 8.5, 9.2, 9.7], "bonds_at_the_saddle": "Ru–C 2.69 Å", "log10_prefactor": 12.6}, {"step": "dmpd* → CH3C(CH)CHC(CH2)CH3* + H*", "rev-vdW-DF2": [0.35, 0.79, 6.3, 7.6, 8.5], "r²SCAN+rVV10": [0.31, 0.82, 6.0, 7.3, 8.3], "optB88-vdW": [0.52, 0.83, 5.9, 7.3, 8.2], "RPBE": [0.62, 0.77, 6.6, 7.8, 8.7], "bonds_at_the_saddle": "C–H 1.75 Å", "log10_prefactor": 14.5}, {"step": "CH3C(CH)CHC(CH2)CH3* → CH3C(CH)CHC(CH)CH3* + H*", "times": "2", "rev-vdW-DF2": [-0.36, 0.34, 9.5, 10.1, 10.5], "r²SCAN+rVV10": [-0.39, 0.37, 9.2, 9.8, 10.3], "optB88-vdW": [-0.4, 0.32, 9.7, 10.2, 10.6], "RPBE": [-0.4, 0.32, 9.8, 10.3, 10.7], "bonds_at_the_saddle": "C–H 1.59 Å", "log10_prefactor": 13.1}, {"step": "CH3C(CH)CHC(CH)CH3* → CH3C(C)CHC(CH)CH3* + H*", "times": "2", "rev-vdW-DF2": [-0.78, 0.25, 11.8, 12.1, 12.3], "r²SCAN+rVV10": [-0.95, 0.25, 11.8, 12.1, 12.3], "optB88-vdW": [-0.5, 0.37, 10.5, 11.0, 11.4], "RPBE": [-0.29, 0.34, 10.9, 11.3, 11.6], "bonds_at_the_saddle": "C–H 1.44 Å", "log10_prefactor": 14.3}, {"step": "CH3C(C)CHC(CH)CH3* → CH3C(CH)CHC(C)CH2* + H*", "times": "2", "rev-vdW-DF2": [-0.34, 0.08, 12.6, 12.7, 12.7], "r²SCAN+rVV10": [-0.32, 0.08, 12.6, 12.7, 12.7], "optB88-vdW": [-0.48, 0.12, 12.2, 12.3, 12.4], "RPBE": [-0.63, 0.12, 12.2, 12.3, 12.4], "bonds_at_the_saddle": "C–H 1.42 Å", "log10_prefactor": 13.4}, {"step": "CH3C(CH)CHC(C)CH2* → CH3C(C)CHC(C)CH2* + H*", "times": "2", "rev-vdW-DF2": [-0.95, 0.59, 8.1, 9.0, 9.7], "r²SCAN+rVV10": [-1.08, 0.63, 7.7, 8.7, 9.4], "optB88-vdW": [-0.85, 0.65, 7.5, 8.5, 9.2], "RPBE": [-0.65, 0.65, 7.5, 8.5, 9.2], "bonds_at_the_saddle": "C–H 1.66 Å", "log10_prefactor": 14.2}, {"step": "CH3C(C)CHC(C)CH2* → CH3C(C)CH* + CH2CC*", "times": "2", "rev-vdW-DF2": [0.24, 1.2, 1.1, 3.3, 4.9], "r²SCAN+rVV10": [0.21, 1.31, -0.1, 2.3, 4.0], "optB88-vdW": [0.19, 1.14, 1.6, 3.8, 5.3], "RPBE": [0.02, 1.06, 2.5, 4.5, 5.9], "bonds_at_the_saddle": "C–C 2.06 Å", "log10_prefactor": 13.8}, {"step": "CH3C(C)CH* → CH2C(C)CH* + H*", "times": "2", "rev-vdW-DF2": [0.26, 0.79, 5.4, 6.6, 7.5], "r²SCAN+rVV10": [0.2, 0.78, 5.5, 6.7, 7.6], "optB88-vdW": [0.32, 0.89, 4.4, 5.8, 6.8], "RPBE": [0.4, 0.94, 3.8, 5.3, 6.4], "bonds_at_the_saddle": "C–H 1.50 Å", "log10_prefactor": 13.6}, {"step": "CH2C(C)CH* → CH2C(C)C* + H*", "times": "2", "rev-vdW-DF2": [-0.11, 0.54, 9.0, 9.8, 10.3], "r²SCAN+rVV10": [-0.21, 0.5, 9.4, 10.1, 10.6], "optB88-vdW": [-0.01, 0.66, 7.7, 8.7, 9.4], "RPBE": [0.01, 0.69, 7.4, 8.5, 9.2], "bonds_at_the_saddle": "C–H 1.65 Å", "log10_prefactor": 14.5}, {"step": "CH2C(C)C* → CHC(C)C* + H*", "times": "2", "rev-vdW-DF2": [0.63, 1.08, 3.4, 5.1, 6.3], "r²SCAN+rVV10": [0.61, 1.11, 3.1, 4.9, 6.1], "optB88-vdW": [0.7, 1.19, 2.2, 4.2, 5.5], "RPBE": [0.7, 1.22, 2.0, 4.0, 5.3], "bonds_at_the_saddle": "C–H 1.72 Å", "log10_prefactor": 14.7}, {"step": "CHC(C)C* → CHCC* + C*", "times": "2", "rev-vdW-DF2": [-1.18, 0.61, 7.2, 8.3, 9.1], "r²SCAN+rVV10": [-1.29, 0.68, 6.5, 7.8, 8.6], "optB88-vdW": [-1.16, 0.69, 6.4, 7.6, 8.5], "RPBE": [-1.2, 0.67, 6.6, 7.8, 8.6], "bonds_at_the_saddle": "C–C 1.91 Å", "log10_prefactor": 13.7}, {"step": "CH2CC* → CHCC* + H*", "times": "2", "rev-vdW-DF2": [0.16, 0.85, 5.6, 7.0, 8.0], "r²SCAN+rVV10": [0.1, 0.86, 5.6, 7.0, 8.0], "optB88-vdW": [0.21, 0.94, 4.7, 6.3, 7.4], "RPBE": [0.24, 0.93, 4.9, 6.4, 7.5], "bonds_at_the_saddle": "C–H 1.56 Å", "log10_prefactor": 14.5}, {"step": "CHCC* → C2* + CH*", "times": "4", "rev-vdW-DF2": [-0.59, 1.07, 2.0, 3.9, 5.2], "r²SCAN+rVV10": [-0.72, 1.1, 1.6, 3.6, 5.0], "optB88-vdW": [-0.48, 1.13, 1.3, 3.3, 4.8], "RPBE": [-0.44, 1.18, 0.7, 2.9, 4.4], "bonds_at_the_saddle": "C–C 2.01 Å", "log10_prefactor": 13.3}, {"step": "CH* → C* + H*", "times": "4", "rev-vdW-DF2": [-0.01, 0.87, 5.1, 6.5, 7.5], "r²SCAN+rVV10": [-0.07, 0.88, 5.0, 6.5, 7.5], "optB88-vdW": [0.03, 0.93, 4.4, 6.0, 7.1], "RPBE": [0.01, 0.92, 4.6, 6.1, 7.2], "bonds_at_the_saddle": "C–H 1.57 Å", "log10_prefactor": 14.2}, {"step": "2 C* → C2*", "times": "3", "rev-vdW-DF2": [-0.15, 1.61, -4.4, -1.4, 0.7], "r²SCAN+rVV10": [-0.09, 1.7, -5.4, -2.3, 0.0], "optB88-vdW": [-0.25, 1.46, -2.9, -0.1, 1.8], "RPBE": [-0.17, 1.54, -3.7, -0.8, 1.2], "bonds_at_the_saddle": "C–C 2.25 Å", "log10_prefactor": 12.7}, {"step": "2 H* → H2*, with no saddle by assumption", "times": "11", "note": "Many starts of H2* fell apart as they relaxed on the learned potential PET-MAD, so the simulation lets it split and rejoin with no saddle, beside any path that has one. DFT didn't test that.", "reaction_energy_eV": {"rev-vdW-DF2": 0.68, "r²SCAN+rVV10": 0.75, "optB88-vdW": 0.67, "RPBE": 0.64}}, {"step": "H2* → H2(g)", "times": "11", "rev-vdW-DF2": [0.61, 0.61, 7.9, 9.0, 9.7], "r²SCAN+rVV10": [0.76, 0.76, 6.3, 7.6, 8.5], "optB88-vdW": [0.55, 0.55, 8.5, 9.5, 10.1], "RPBE": [0.41, 0.41, 10.0, 10.7, 11.1], "log10_prefactor": 14.3}, {"step": "Ru* → Ru(s)", "reaction_energy_eV": {"rev-vdW-DF2": -0.42, "r²SCAN+rVV10": -0.42, "optB88-vdW": -0.39, "RPBE": -0.36}}]}, {"dose": "N2H4", "sum": "7 N2H4(g) + 7 C2* → 14 HCN(g) + 7 H2(g)", "steps": [{"step": "N2H4(g) → N2H4*", "times": "7", "rev-vdW-DF2": [-2.04, 0.0, 5.2, 5.1, 5.1], "r²SCAN+rVV10": [-2.25, 0.0, 5.2, 5.1, 5.1], "optB88-vdW": [-2.0, 0.0, 5.2, 5.1, 5.1], "RPBE": [-1.19, 0.0, 5.2, 5.1, 5.1]}, {"step": "N2H4* → NH2NH* + H*", "times": "7", "rev-vdW-DF2": [-0.56, 0.68, 8.0, 8.9, 9.6], "r²SCAN+rVV10": [-0.62, 0.74, 7.3, 8.3, 9.1], "optB88-vdW": [-0.52, 0.71, 7.6, 8.6, 9.3], "RPBE": [-0.41, 0.81, 6.7, 7.8, 8.6], "bonds_at_the_saddle": "N–H 1.53 Å", "log10_prefactor": 14.9}, {"step": "NH2NH* → NH2N* + H*", "times": "7", "rev-vdW-DF2": [-0.16, 1.19, 4.0, 5.9, 7.2], "r²SCAN+rVV10": [-0.21, 1.27, 3.2, 5.2, 6.6], "optB88-vdW": [-0.12, 1.23, 3.6, 5.6, 7.0], "RPBE": [0.03, 1.08, 5.2, 6.9, 8.1], "bonds_at_the_saddle": "N–H 1.37 Å", "log10_prefactor": 16.4}, {"step": "NH2N* → NHN* + H*", "times": "7", "rev-vdW-DF2": [-0.84, 0.67, 7.5, 8.5, 9.2], "r²SCAN+rVV10": [-0.93, 0.68, 7.5, 8.4, 9.1], "optB88-vdW": [-0.81, 0.71, 7.1, 8.2, 8.9], "RPBE": [-0.81, 0.74, 6.8, 7.9, 8.7], "bonds_at_the_saddle": "N–H 1.41 Å", "log10_prefactor": 14.4}, {"step": "NHN* → NH* + N*", "times": "7", "rev-vdW-DF2": [-1.22, 0.3, 10.3, 10.8, 11.2], "r²SCAN+rVV10": [-1.31, 0.33, 10.0, 10.5, 10.9], "optB88-vdW": [-1.24, 0.29, 10.4, 10.9, 11.2], "RPBE": [-1.35, 0.3, 10.3, 10.8, 11.2], "bonds_at_the_saddle": "N–N 1.78 Å", "log10_prefactor": 13.5}, {"step": "NH* → H* + N*", "times": "7", "rev-vdW-DF2": [-0.24, 1.06, 3.2, 5.0, 6.2], "r²SCAN+rVV10": [-0.35, 1.07, 3.2, 4.9, 6.2], "optB88-vdW": [-0.27, 1.06, 3.2, 4.9, 6.2], "RPBE": [-0.24, 1.09, 2.9, 4.7, 5.9], "bonds_at_the_saddle": "N–H 1.45 Å", "log10_prefactor": 14.3}, {"step": "C2* + H* → CHC*", "times": "7", "rev-vdW-DF2": [0.01, 0.75, 5.2, 6.5, 7.5], "r²SCAN+rVV10": [0.11, 0.81, 4.5, 6.0, 7.1], "optB88-vdW": [-0.04, 0.78, 4.9, 6.3, 7.3], "RPBE": [-0.05, 0.76, 5.0, 6.4, 7.5], "bonds_at_the_saddle": "C–H 1.53 Å", "log10_prefactor": 13.1}, {"step": "CHC* → CH* + C*", "times": "7", "rev-vdW-DF2": [0.14, 1.33, -1.0, 1.4, 3.1], "r²SCAN+rVV10": [0.06, 1.33, -1.0, 1.4, 3.1], "optB88-vdW": [0.26, 1.32, -0.9, 1.5, 3.2], "RPBE": [0.22, 1.32, -0.9, 1.5, 3.2], "bonds_at_the_saddle": "C–C 2.31 Å", "log10_prefactor": 13.1}, {"step": "CH* → C* + H*", "times": "7", "values": "as above"}, {"step": "C* + N* → CN*", "times": "14", "rev-vdW-DF2": [0.02, 1.43, -2.2, 0.5, 2.4], "r²SCAN+rVV10": [0.12, 1.58, -3.7, -0.8, 1.3], "optB88-vdW": [-0.02, 1.38, -1.6, 1.0, 2.8], "RPBE": [0.02, 1.41, -1.9, 0.7, 2.5], "bonds_at_the_saddle": "C–N 2.04 Å", "log10_prefactor": 13.1}, {"step": "CN* + H* → HCN*", "times": "14", "rev-vdW-DF2": [0.41, 0.75, 5.1, 6.5, 7.5], "r²SCAN+rVV10": [0.48, 0.79, 4.7, 6.2, 7.2], "optB88-vdW": [0.4, 0.78, 4.8, 6.2, 7.2], "RPBE": [0.46, 0.76, 5.0, 6.4, 7.4], "bonds_at_the_saddle": "C–H 1.50 Å", "log10_prefactor": 13.1}, {"step": "HCN* → HCN(g)", "times": "14", "rev-vdW-DF2": [2.68, 2.68, -11.1, -6.2, -2.7], "r²SCAN+rVV10": [2.94, 2.94, -13.8, -8.4, -4.7], "optB88-vdW": [2.5, 2.5, -9.2, -4.6, -1.4], "RPBE": [1.76, 1.76, -1.3, 1.9, 4.2], "log10_prefactor": 17.4}, {"step": "2 H* → H2*, with no saddle by assumption", "times": "7", "values": "as above"}, {"step": "H2* → H2(g)", "times": "7", "values": "as above"}]}]}, "competing_reactions": {"fastest_steps_of_each_reactant_and_ligand": {"Ru(dmpd)2*": [{"step": "Ru(dmpd)2* → Ru(CH3C(CH)CHC(CH2)CH3)(dmpd)* + H*", "values": "as above"}, {"step": "Ru(dmpd)2* → Ru(dmpd)* + dmpd*", "note": "Its top is the highest of several saddles.", "rev-vdW-DF2": [-2.25, 0.26, 10.1, 10.5, 10.7], "r²SCAN+rVV10": [-2.39, 0.33, 9.4, 9.9, 10.2], "optB88-vdW": [-2.39, 0.22, 10.5, 10.8, 11.0], "RPBE": [-2.77, 0.17, 11.0, 11.2, 11.4], "bonds_at_the_saddle": "Ru–C 2.20 Å", "log10_prefactor": 12.7}, {"step": "Ru(dmpd)2* → Ru(CH3C(CH2)CHC(CH2)CH2)(dmpd)* + H*", "rev-vdW-DF2": [-1.42, 0.75, 5.8, 7.0, 7.8], "r²SCAN+rVV10": [-1.6, 0.79, 5.4, 6.6, 7.5], "optB88-vdW": [-1.44, 0.78, 5.5, 6.7, 7.6], "RPBE": [-1.55, 0.64, 7.0, 7.9, 8.6], "bonds_at_the_saddle": "C–H 1.44 Å", "log10_prefactor": 13.6}, {"step": "Ru(dmpd)2* → Ru(dmpd)2(g)", "rev-vdW-DF2": [4.76, 4.76, -34.1, -25.0, -18.6], "r²SCAN+rVV10": [5.45, 5.45, -41.4, -31.0, -23.8], "optB88-vdW": [4.5, 4.5, -31.3, -22.7, -16.7], "RPBE": [1.31, 1.31, 2.7, 5.4, 7.2], "log10_prefactor": 16.9}], "N2H4*": [{"step": "N2H4* → 2 NH2*", "rev-vdW-DF2": [-2.42, 0.3, 10.9, 11.3, 11.7], "r²SCAN+rVV10": [-2.54, 0.39, 9.9, 10.6, 11.0], "optB88-vdW": [-2.46, 0.26, 11.3, 11.7, 12.0], "RPBE": [-2.49, 0.27, 11.2, 11.6, 11.9], "bonds_at_the_saddle": "N–N 1.81 Å", "log10_prefactor": 14.0}, {"step": "N2H4* → NH2NH* + H*", "values": "as above"}, {"step": "N2H4* → N2H4(g)", "rev-vdW-DF2": [2.04, 2.04, -4.1, -0.5, 2.0], "r²SCAN+rVV10": [2.25, 2.25, -6.2, -2.2, 0.5], "optB88-vdW": [2.0, 2.0, -3.6, -0.1, 2.4], "RPBE": [1.19, 1.19, 5.0, 7.0, 8.4], "log10_prefactor": 17.5}], "dmpd*": [{"step": "dmpd* → CH3C(CH)CHC(CH2)CH3* + H*", "values": "as above"}, {"step": "dmpd* → CH3C(CH2)CHC(CH2)CH2* + H*", "rev-vdW-DF2": [-0.07, 0.77, 6.0, 7.2, 8.1], "r²SCAN+rVV10": [-0.17, 0.78, 5.9, 7.1, 8.0], "optB88-vdW": [0.03, 0.84, 5.2, 6.5, 7.5], "RPBE": [0.08, 0.9, 4.6, 6.0, 7.1], "log10_prefactor": 13.9}]}, "the_precursor_alone": {"about": "One dose and purge of the precursor on the clean face at 400 °C, in rev-vdW-DF2's simulation.", "gases_given_off_less_taken_up_per_nm2": {"H2(g)": 14, "Ru(dmpd)2(g)": -1.4, "Hdmpd(g)": 0.16}, "left_on_each_nm2": {"C2*": 8.9}, "one_of_its_routes": "Ru(dmpd)2(g) → Ru(s) + 11 H2(g) + 7 C2*", "steps": [{"step": "Ru(dmpd)2(g) → Ru(dmpd)2*", "values": "as above"}, {"step": "Ru(dmpd)2* → Ru(CH3C(CH)CHC(CH2)CH3)(dmpd)* + H*", "values": "as above"}, {"step": "Ru(CH3C(CH)CHC(CH2)CH3)(dmpd)* → Ru(dmpd)* + CH3C(CH)CHC(CH2)CH3*", "values": "as above"}, {"step": "Ru(dmpd)* → Ru* + dmpd*", "values": "as above"}, {"step": "dmpd* → CH3C(CH)CHC(CH2)CH3* + H*", "values": "as above"}, {"step": "CH3C(CH)CHC(CH2)CH3* → CH3C(CH)CHC(CH)CH3* + H*", "times": "2", "values": "as above"}, {"step": "CH3C(CH)CHC(CH)CH3* → CH3C(C)CHC(CH)CH3* + H*", "times": "2", "values": "as above"}, {"step": "CH3C(C)CHC(CH)CH3* → CH3C(CH)CHC(C)CH2* + H*", "times": "2", "values": "as above"}, {"step": "CH3C(CH)CHC(C)CH2* → CH3C(C)CHC(C)CH2* + H*", "times": "2", "values": "as above"}, {"step": "CH3C(C)CHC(C)CH2* → CH3C(C)CH* + CH2CC*", "times": "2", "values": "as above"}, {"step": "CH3C(C)CH* → CH2C(C)CH* + H*", "times": "2", "values": "as above"}, {"step": "CH2C(C)CH* → CH2C(C)C* + H*", "times": "2", "values": "as above"}, {"step": "CH2C(C)C* → CHC(C)C* + H*", "times": "2", "values": "as above"}, {"step": "CHC(C)C* → CHCC* + C*", "times": "2", "values": "as above"}, {"step": "CH2CC* → CHCC* + H*", "times": "2", "values": "as above"}, {"step": "CHCC* → C2* + CH*", "times": "4", "values": "as above"}, {"step": "CH* → C* + H*", "times": "4", "values": "as above"}, {"step": "2 C* → C2*", "times": "3", "values": "as above"}, {"step": "2 H* → H2*, with no saddle by assumption", "times": "11", "values": "as above"}, {"step": "H2* → H2(g)", "times": "11", "values": "as above"}, {"step": "Ru* → Ru(s)", "values": "as above"}]}, "by_thermodynamics": {"about": "Each reactant's most favourable overall reaction by itself or with the film, whatever its rate, among the calculated solids and this network's gases, by rev-vdW-DF2's free energy at 300 °C.", "Ru(dmpd)2": {"reaction": "Ru(dmpd)2(g) → Ru(s) + 17/2 C(s) + 11/2 CH4(g)", "electronic energy, and free energy at 200, 300 and 400 °C with each gas at 1 bar, in eV": {"rev-vdW-DF2": [-5.66, -8.75, -9.32, -9.88], "r²SCAN+rVV10": [-5.77, -8.85, -9.43, -9.98], "optB88-vdW": [-5.76, -8.85, -9.42, -9.97], "RPBE": [-5.35, -8.43, -9.01, -9.56]}, "agreement": "The functionals agree on the sign at 300 °C, where they differ by up to 0.42 eV, or 5% of its mean size."}, "N2H4": {"reaction": "N2H4(g) → 2 H2(g) + N2(g)", "electronic energy, and free energy at 200, 300 and 400 °C with each gas at 1 bar, in eV": {"rev-vdW-DF2": [-0.21, -1.88, -2.13, -2.38], "r²SCAN+rVV10": [-0.06, -1.73, -1.98, -2.23], "optB88-vdW": [-0.34, -2.0, -2.25, -2.51], "RPBE": [-0.4, -2.07, -2.32, -2.57]}, "agreement": "The functionals agree on the sign at 300 °C, where they differ by up to 0.34 eV, or 16% of its mean size."}}, "decomposition_in_the_gas": {"method": "Single points in Gaussian bases in our DFT code, on PBE0-D3(BJ) structures, for the single steps that a search with the learned potential OrbMol-v2 found likeliest. Saddles have transition-state theory's rates, and bonds that break without one a ceiling, from rejoining at every collision. The rates are for 10 Pa of the vapour in 100 Pa of N2, and are forward ones alone, so less is lost where the products rejoin. Surfaces, chains and routes of several steps aren't counted, and can be far faster. Against 5 measured rates of silanes' and aluminium alkyls' eliminations at high pressure, the rates were off by a mean factor of 18.1 in ωB97M-V, 19.8 in PBE0-D3(BJ) and 86.0 in r²SCAN-D4. As free-energy barriers, in ωB97M-V, 8 differences between them of over 0.2 eV (0.68 on average) were 29% off, and 100% had the right sign. So ωB97M-V missed our pass mark (tenfold, with differences under 50% off and 85% right in sign). No transition metal's rate was checked, nor the slowing at low pressure. These rates aren't in the simulation.", "Ru(dmpd)2": {"fastest_at_400_°C": "Ru(dmpd)2 → Ru(CH3C(CH2)CHC(CH2)CH2) + Hdmpd", "log10 of a ceiling on the calculated channels' forward rate per second at 200, 300 and 400 °C": {"ωB97M-V": [-21.6, -14.0, -8.7], "PBE0-D3(BJ)": [-21.3, -13.8, -8.5], "r²SCAN-D4": [-21.9, -14.2, -8.9], "ωB97M(2)": [-26.0, -18.2, -12.5], "CCSD(T)": [-24.2, -16.2, -10.5]}}, "N2H4": {"fastest_at_400_°C": "N2H4 → 2 NH2", "doubts": ["The total lacks N2H4 → NHNH + H2, which has no rate but may be faster."], "log10 of a ceiling on the calculated channels' forward rate per second at 200, 300 and 400 °C": {"ωB97M-V": [-16.7, -11.6, -8.0], "PBE0-D3(BJ)": [-16.1, -11.1, -7.6], "r²SCAN-D4": [-13.5, -9.0, -5.9], "ωB97M(2)": [-16.8, -11.7, -8.1], "CCSD(T)": [-15.6, -10.7, -7.3]}}}}, "simulated_growth": {"about": "Simulated every 25 °C. Growth is the metal's atoms a nm² in the last cycle, and counts from 0.15. It's unlimited, as in chemical vapour deposition, if it's over 30 or if a dose of the precursor by itself still deposits over a quarter as much after 200 to 1,900 s of it, on the shared steps, which lack any traps or routes that this cycle's add. That deposit may then still be changing, by tenfold or more. What one reactant deposits otherwise is named at about that share, and etching is a net loss of the metal. Such rates assume an endless supply of gas. Self-limited growth needn't be saturated, since the cycle may clear the residues that stop a reactant by itself. A window is where growth is self-limited, the metal's share of the deposit is within 9 at.% of the film's, the precursor doesn't go on depositing with its residues, and no foreign solid is named. One is named only if it's favoured at the end of every dose (in unlimited growth, of the precursor's), among the elements and the incomplete set of compounds, nearly all binary, that were calculated. The face also has to hold over one atom a nm² of each of its foreign elements, even if only in whole ligands, so a solid may be favoured within a window too. Of several, the one that gains most for each of its atoms is named, though another may be more stable. Wherever growth passed those tests as self-limited, up to five cycles were also run with the precursor's dose 100 times as long, and likewise with that of any co-reactant with Al or Zn. The precursor's part of a deposit is its metal, and that co-reactant's is all the rest. Unless that part was then under 4.5 atoms a nm², or under 7.5 times the usual growth, whole runs followed with the dose 10 and 100 times as long, and one that swings gives its mean. A rise from one length to the next is steep if each usual dose's length adds over 0.15 atoms a nm², and over a quarter of the usual growth. Growth doesn't count as self-limited where that part passes 45 atoms a nm² (80 for the precursor on a metal, with a co-reactant of Si or B, or with one of Al or Zn where the precursor alone deposits under 0.15) with or after a steep rise, even if it then levels off. Where the hundredfold dose gave under 45, but over 13.5 and over 22.5 times the usual growth, a dose 1,000 times as long was run too, which counts only if its own rise is steep. All those runs start from the clean face, which a longer dose can poison sooner, so a rise can be missed. The amounts are given up to 400 °C, and not for the further runs. All four functionals put every checked deposition from a halide, a carbonyl or RuO4 too far uphill, by about half of its enthalpy's mean size, so a lack of growth, or etching, may be false even where they agree.", "doubt": "In the model all sites are alike, and each fragment and top has the best place that was found, so on this face every site can act as the step's edge, and the terraces have no paths of their own. As the precursor lands, a ligand already lets go of much of its hold on the metal, so its binding includes that, and its first barriers aren't those of the whole molecule. Whether a search finds such a form is partly chance, and can make similar precursors' binding differ by over 2 eV. The precursor's carbon has no sink in the model's main runs, so any that stays shuts the face, and limits the growth by assumption. A lack of deposition by the precursor alone, or a window's upper end, is therefore no sign that it's stable. In the other limit, if its carbon can also become graphite with no barrier, which may be too easy, the precursor alone first goes on depositing at 175 °C in rev-vdW-DF2. Only bare C atoms and chains become graphite, so any other fragments can jam the face, and delay that by over 100 K. ", "rev-vdW-DF2": {"outcomes": {"50 to 400 °C": "no growth of Ru, with solid C favoured", "425 to 650 °C": "self-limited growth"}, "°C": [100, 150, 200, 250, 300, 350, 400], "Ru in a cycle": [0, 0, 0, 0, 0.0083, 0.038, 0.1], "Ru from the precursor alone, with no sink for its carbon": [0.0058, 0, 0, 0, 0, 0, 0], "Ru from the precursor alone, if its residues can form solids, and its carbon graphite, with no barrier": [0.0087, 0, 6.5, 6.1, 17, 140, 960], "C left in broken ligands by its first dose": [10, 17, 17, 17, 18, 18, 18], "at_400_°C_where_the_cycles_give_no_growth": {"left_on_each_nm2": {"C2*": 8.2, "N*": 0.68}, "most_limiting_step": "CHC* → CH* + C*, in the dose and purge of N2H4. Its barrier on the bare face is 1.33 eV. Made ten times faster both ways, it raises the growth a few cycles later from 0.1 to 1, the most of 55 tried that pile up no residue. Over the last 20 of 200 more cycles the mean growth is 1 with that haste, and 0.1 without."}}, "r²SCAN+rVV10": {"outcomes": {"50 to 400 °C": "no growth of Ru, with solid C favoured", "425 °C": "self-limited growth, with solid C favoured", "450 to 650 °C": "self-limited growth"}, "°C": [100, 150, 200, 250, 300, 350, 400], "Ru in a cycle": [0.018, 0, 0, 0, 0.0058, 0.035, 0.11], "Ru from the precursor alone, with no sink for its carbon": [0.016, 0, 0, 0, 0, 0, 0], "Ru from the precursor alone, if its residues can form solids, and its carbon graphite, with no barrier": [0.012, 0, 0.099, 5.6, 7.2, 28, 200], "still_changing_in_the_last_cycle": "100 °C", "C left in broken ligands by its first dose": [8.2, 12, 18, 18, 18, 18, 18], "at_400_°C_where_the_cycles_give_no_growth": {"left_on_each_nm2": {"C2*": 8.2, "N*": 1.1}, "most_limiting_step": "CHC* → CH* + C*, in the dose and purge of N2H4. Its barrier on the bare face is 1.33 eV. Made ten times faster both ways, it raises the growth a few cycles later from 0.11 to 0.8, the most of 56 tried that pile up no residue. Over the last 20 of 200 more cycles the mean growth is 0.8 with that haste, and 0.11 without."}}, "optB88-vdW": {"outcomes": {"50 °C": "self-limited growth, with solid C favoured", "75 to 375 °C": "no growth of Ru, with solid C favoured", "400 °C": "self-limited growth, with solid C favoured", "425 to 650 °C": "self-limited growth"}, "°C": [100, 150, 200, 250, 300, 350, 400], "Ru in a cycle": [0, 0, 0, 0, 0.032, 0.11, 0.23], "Ru from the precursor alone, with no sink for its carbon": [0, 0, 0, 0, 0, 0, 0], "Ru from the precursor alone, if its residues can form solids, and its carbon graphite, with no barrier": [0, 0.014, 6.3, 4.8, 8.6, 65, 480], "atoms a nm² in a cycle with longer doses of Ru(dmpd)2": {"50 °C, where a longer dose's amounts are still changing": {"times as long": [1, 10, 100], "Ru": [0.75, 0.63, 0.47]}}, "still_changing_in_the_last_cycle": "50 to 75 °C", "earlier_cycles_that_did_grow_where_the_last_doesn't,_if_ten_or_more": {"75 °C": 52}, "C left in broken ligands by its first dose": [17, 18, 18, 18, 18, 18, 18]}, "RPBE": {"outcomes": {"50 to 350 °C": "no growth of Ru, with solid C favoured", "375 to 400 °C": "no growth of Ru", "425 to 650 °C": "self-limited growth"}, "°C": [100, 150, 200, 250, 300, 350, 400], "Ru in a cycle": [0.0068, 0, 0, 0, 0, 0, 0.063], "Ru from the precursor alone, with no sink for its carbon": [0, 0, 0, 0, 0, 0, 0], "Ru from the precursor alone, if its residues can form solids, and its carbon graphite, with no barrier": [0, 0, 0.61, 1.7, 8.5, 390, 1000], "still_changing_in_the_last_cycle": "50 °C", "earlier_cycles_that_did_grow_where_the_last_doesn't,_if_ten_or_more": {"50 °C": 34}, "C left in broken ligands by its first dose": [18, 18, 17, 17, 17, 16, 13], "at_400_°C_where_the_cycles_give_no_growth": {"left_on_each_nm2": {"C2*": 5.5, "N*": 0.79, "Ru*": 0.073}, "most_limiting_step": "C2* → 2 C*, in the dose and purge of N2H4. Its barrier on the bare face is 1.71 eV. Made ten times faster both ways, it raises the growth a few cycles later from 0.063 to 0.75, the most of 40 tried that pile up no residue. Over the last 20 of 200 more cycles the mean growth is 0.75 with that haste, and 0.063 without."}}, "rev-vdW-DF2, if every adsorbate crowds every other": {"50 to 75 °C": "no growth of Ru", "100 to 450 °C": "no growth of Ru, with solid C favoured", "475 °C": "self-limited growth, with solid C favoured", "500 to 650 °C": "self-limited growth"}}, "one_simulated_cycle": {"about": "Cycle 4 of rev-vdW-DF2's simulation at 425 °C, on each nm². Only the largest amounts are given.", "doses": [{"dose": "Ru(dmpd)2", "gases_given_off_less_taken_up": {"H2(g)": 2.9, "Ru(dmpd)2(g)": -0.28, "N2(g)": 0.089, "Hdmpd(g)": 0.029}, "left_after_its_purge": {"C2*": 8.9, "N*": 0.32}}, {"dose": "N2H4", "gases_given_off_less_taken_up": {"H2(g)": 35000000, "N2H4(g)": -18000000, "N2(g)": 18000000, "NH3(g)": 70000, "HCN(g)": 3.6, "C2H4(g)": 0.08, "NHNH(g)": 0.067}, "left_after_its_purge": {"C2*": 7.0, "N*": 0.5}}]}, "simulated_window_up_to_400_°C": {"rev-vdW-DF2": "none", "r²SCAN+rVV10": "none", "optB88-vdW": "none", "RPBE": "none", "agreement": "No functional has one.", "rev-vdW-DF2, if every adsorbate crowds every other": "none", "solids_within_a_cycle": "At 425 °C rev-vdW-DF2 favours solid C after Ru(dmpd)2, by 0.42 eV an atom. The model keeps such atoms on top, for another dose to remove, so a real film may be less pure, or that solid.", "self-limited growth, without the window's other conditions": {"rev-vdW-DF2": "none", "r²SCAN+rVV10": "none", "optB88-vdW": "50 and 400 °C", "RPBE": "none"}}}